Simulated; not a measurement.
{"formula": "SrSe2O5", "space_group": "P-1", "property": "spin–orbit splittings at the band edges", "method": {"name": "r²SCAN with spin–orbit coupling", "program": "dft", "known_error": "In our tests on 11 semiconductors with no atom heavier than tellurium, r²SCAN's split-off energies were typically 5% under the measured ones (in Carrier and Wei, arXiv:cond-mat/0403409), while its gaps are usually too narrow, and its spin splittings have had only one test against measurement (Sakano et al., arXiv:1205.3005)."}, "notes": ["The bands, and so the gap, were made self-consistent with spin–orbit coupling, with no atom moved.", "The crystal has an inversion, which with time reversal keeps every level twofold, so no band's spins are split.", "Coordinates of k are in the reciprocal axes of the conventional cell.", "The remaining notes are on the crystal's structure and ground state.", "The gap in r²SCAN is typically 20 to 30% too narrow, by our tests."], "structure": {"cell": {"a": 6.932, "b": 6.993, "c": 10.909, "alpha": 85.22, "beta": 81.45, "gamma": 79.67}, "sites": [["Sr", "2i", 0.1838, 0.1081, 0.2567], ["Sr", "2i", 0.3058, 0.142, 0.6079], ["Se", "2i", 0.0826, 0.6645, 0.1211], ["Se", "2i", 0.1987, 0.6607, 0.4589], ["Se", "2i", 0.3743, 0.2306, 0.9331], ["Se", "2i", 0.3822, 0.6654, 0.714], ["O", "2i", 0.0321, 0.2754, 0.4726], ["O", "2i", 0.038, 0.7887, 0.2513], ["O", "2i", 0.1629, 0.402, 0.877], ["O", "2i", 0.1852, 0.8385, 0.7339], ["O", "2i", 0.1973, 0.4472, 0.1645], ["O", "2i", 0.2598, 0.0683, 0.0199], ["O", "2i", 0.2928, 0.8673, 0.4459], ["O", "2i", 0.3163, 0.528, 0.5956], ["O", "2i", 0.4495, 0.212, 0.3691], ["O", "2i", 0.4696, 0.1297, 0.7991]], "relaxed_in": "r²SCAN", "starting_structure": "a calculated one from the Materials Project"}, "values": {"r²SCAN_gap_without_the_coupling_eV": 3.77, "r²SCAN_gap_with_the_coupling_eV": 3.76, "valence_top_at": "zone-boundary point k = (0, 0.5, 0.5)", "conduction_bottom_at": "near k = (0.04, 0.25, −0.38)", "valence_spin_splitting_meV": 0, "valence_spin_splitting_coefficient_α_eV_Å": 0, "conduction_spin_splitting_meV": 0, "conduction_spin_splitting_coefficient_α_eV_Å": 0}, "ground_state": {"method": "r²SCAN", "program": "dft", "energy_above_hull_meV_per_atom": 0, "magnetic_order": "none"}, "notes_on_the_results": {"notes": ["Without the coupling, neither edge is a threefold level that lies clear of the other bands, so no split-off energy is given."]}, "run_times": {"this_property": ["r²SCAN+SOC single point with band energies (32 atoms, 24 k-points, with a search for the band edges over many further k-points): 36 s on 16 vCPUs (AMD EPYC)."]}}